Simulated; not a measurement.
{"formula": "Na4GeO4", "space_group": "P-1", "property": "point defect", "of": {"defect": "Sb on Ge's site"}, "method": {"name": "HSE06 supercell at one k-point, with the atoms held where r²SCAN left them after a search in PBEsol, and corrected for its size", "program": "VASP 6.6.1, with our DFT code for the band gap and the permittivities, and pydefect 0.10.1 for the correction", "known_error": "Twenty donors' levels were 0.13 eV from measured ones on average, but the eight deeper than 0.1 eV were 0.3 off and the worst 1.2."}, "notes": ["Charges from +1 to −1 were calculated, in a supercell of 72 atoms whose images lie 10.6 Å apart. There, at one mean-value k-point, away from Γ, VASP relaxed ten defect structures with PBEsol, and then, with r²SCAN, the best at each charge that the defect held. A relaxation stops, often at its first step in the second functional, once it is predicted to gain under 4 meV more in the first or 8 meV in the second, and that gain is counted. One that runs out of steps may have up to 50 meV left. The size correction (after Kumagai and Oba) uses a static permittivity of 5.8 to 7.2 by axis.", "Only the nearest neighbours are listed, so longer bonds may be left out.", "The remaining notes are on the crystal's structure and ground state.", "The gap in r²SCAN is typically 20 to 30% too narrow, by our tests."], "caution": "Some of these results are doubtful; see the notes after them.", "structure": {"cell": {"a": 5.664, "b": 5.673, "c": 8.563, "alpha": 81.3, "beta": 71.41, "gamma": 68.08}, "sites": [["Na", "2i", 0.0197, 0.2661, 0.4353], ["Na", "2i", 0.1065, 0.7288, 0.1792], ["Na", "2i", 0.2593, 0.2432, 0.013], ["Na", "2i", 0.4483, 0.2399, 0.6038], ["Ge", "2i", 0.343, 0.721, 0.755], ["O", "2i", 0.1401, 0.5305, 0.8047], ["O", "2i", 0.2042, 0.9741, 0.6239], ["O", "2i", 0.3373, 0.4702, 0.3613], ["O", "2i", 0.3518, 0.846, 0.9273]], "relaxed_in": "r²SCAN", "starting_structure": "a calculated one from the Materials Project"}, "values": {"host_band_gap_eV": 4.66, "stable_charges": [1, 0, -1], "transition_levels": [{"charges": "+1/0", "above_valence_band_eV": 3.4, "below_conduction_band_eV": 1.26}, {"charges": "0/-1", "above_valence_band_eV": 3.47, "below_conduction_band_eV": 1.19}]}, "ground_state": {"method": "r²SCAN", "program": "our DFT code", "energy_above_hull_meV_per_atom": 0, "magnetic_order": "none"}, "notes_on_the_results": {"notes": ["VASP then ran HSE06 on three of the defect's structures and on the perfect cell, with the atoms held. Those are the states that were stable in r²SCAN or might become so, and the hybrid hasn't tested any other charge. The valence-band top is the perfect cell's highest level, moved by r²SCAN's step from its k-point to the true top, and the gap of 4.7 eV is HSE06's by our DFT code.", "As the Fermi level rises through the gap, the defect's charge goes from +1 to 0, then −1. (+1/0) lies 3.40 eV above the valence-band top and 1.26 eV below the conduction-band bottom. (0/−1) lies 3.47 eV above the valence-band top and 1.19 eV below the conduction-band bottom.", "Counting from the valence-band top, the study from r²SCAN's energies, in the same gap, has (+1/0) at 3.18 eV; (0/−1) at 3.40 eV.", "At a charge of +1, it has 4 O at 1.89 Å, where Ge had 4 O at 1.75 to 1.78 Å. At a charge of 0, with one unpaired electron and 89% of the atoms' spin on two O and one Sb, it has 4 O at 1.93 to 2.00 Å, where Ge had 4 O at 1.75 to 1.78 Å, and one O atom has moved 1.4 Å off its site. At a charge of −1, it has 4 O at 1.99 to 2.11 Å, where Ge had 4 O at 1.75 to 1.78 Å, and lies 0.4 Å off the site, and one O atom has moved 1.7 Å off its site.", "The charge 0 is stable by only 0.04 eV, which is within this method's error, so it may not be stable at all. HSE06 often makes so wide a gap too narrow, by a few tenths of an eV or, in the widest, by over 2 eV, so levels may lie further from one edge or both than is given, and one just inside the true gap may be missed."]}, "run_times": {"this_property": ["Our DFT code, r²SCAN single point (18 atoms, 48 k-points): 15 s on 4 vCPUs (AMD EPYC).", "Our DFT code, HSE06 single point with band energies (18 atoms, 24 k-points, bands at 2 k-points): 78 s on 16 vCPUs (AMD EPYC).", "Our DFT code, r²SCAN single point with band energies (18 atoms, 75 k-points, bands at 4 k-points): 7 s on 16 vCPUs (AMD EPYC).", "Our DFT code, r²SCAN DFPT Γ-point phonons, permittivity and Born charges with their ground state (18 atoms, 48 k-points, further k-points of its own for the field's response): 52 s on 16 vCPUs (AMD EPYC).", "pydefect, finite-size charge corrections, 11 runs: 1 to 3 s each on 4 vCPUs, summing to 23 s.", "Its runs, timed or not, include those on the perfect crystal, and the semilocal search for the defect's structures."]}}